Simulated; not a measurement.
{"formula": "MnCrGeO6", "space_group": "P4_2nm", "property": "electric field gradients and quadrupole couplings", "method": {"name": "r²SCAN+U (U = 1.7 eV on Mn and 1 eV on Cr)", "program": "dft", "known_error": "In our tests on 74 crystals, none a known magnet or with a U, 83 quadrupole couplings lay typically 10% from the measured ones, but small ones can be far off, and in four salts with nearly degenerate d orbitals Fe's Mössbauer splittings were mostly 1.6 to 3 times too large."}, "notes": ["The gradients are for atoms at rest. Vzz is the tensor's principal value of largest size. A coupling is the size of eQVzz/h, for the isotope's tabulated quadrupole moment Q (Stone, IAEA, INDC(NDS)-0833, 2021). A site's number counts its element's sites in the structure's order.", "The gradients are those of the magnetic state, whose order, uneven filling of the orbitals or slight distortion can give a site a gradient or an asymmetry that the structure's symmetry forbids. Where it makes a site's atoms differ, the largest is given. An NQR line leaves out the hyperfine field of that order, which would split it.", "The remaining notes are on the crystal's structure and ground state.", "In our tests on oxides, the gap in r²SCAN with a U missed measured ones by 0.5 eV on average, and was about as often too wide as too narrow.", "r²SCAN+U can choose the wrong magnetic order, or give one to a crystal that really has none."], "caution": "The crystal's structure or ground state is in some doubt; see the notes after the results.", "structure": {"cell": {"a": 4.397, "c": 8.702}, "sites": [["Mn", "2a", 0, 0, 0], ["Cr", "2a", 0, 0, 0.332], ["Ge", "2a", 0, 0, 0.6642], ["O", "4c", 0.1956, 0.1956, 0.8307], ["O", "4c", 0.1959, 0.1959, 0.5004], ["O", "4c", 0.1966, 0.1966, 0.1644]], "relaxed_in": "r²SCAN+U (U = 1.7 eV on Mn and 1 eV on Cr)", "starting_structure": "a calculated one from the Alexandria database"}, "values": {"sites": {"Mn": {"Vzz_1e21_V_per_m2": 1.43, "asymmetry": 0.56, "Vzz_axis": "at right angles to c", "isotope": "55Mn", "quadrupole_coupling_size_MHz": 11.4, "highest_NQR_line_MHz": 3.23}, "Cr": {"Vzz_1e21_V_per_m2": -9.5, "asymmetry": 0.22, "isotope": "53Cr", "quadrupole_coupling_size_MHz": 34.5, "highest_NQR_line_MHz": 17.4}, "Ge": {"Vzz_1e21_V_per_m2": -2.04, "asymmetry": 0.28, "isotope": "73Ge", "quadrupole_coupling_size_MHz": 9.65, "highest_NQR_line_MHz": 1.6}, "O1": {"Vzz_1e21_V_per_m2": -8.06, "asymmetry": 0.07, "isotope": "17O", "quadrupole_coupling_size_MHz": 4.99, "highest_NQR_line_MHz": 1.49}, "O2": {"Vzz_1e21_V_per_m2": -9.82, "asymmetry": 0.49, "isotope": "17O", "quadrupole_coupling_size_MHz": 6.08, "highest_NQR_line_MHz": 1.75}, "O3": {"Vzz_1e21_V_per_m2": -9.74, "asymmetry": 0.56, "isotope": "17O", "quadrupole_coupling_size_MHz": 6.03, "highest_NQR_line_MHz": 1.72}}}, "ground_state": {"method": "r²SCAN+U", "program": "dft", "energy_above_hull_meV_per_atom": 21, "magnetic_order": "antiferromagnetic"}, "notes_on_the_results": {"notes": ["By Löwdin's projections, Mn's d orbitals hold 4.93 electrons, and dxy + dx²−y² − (dxz + dyz)/2 − dz² is −0.01, with z along the axis of Vzz. These counts move charge from anions to cations, so they compare only between sites with like neighbours, and to about 0.03 electron. A positive imbalance makes Vzz more positive, but uneven p orbitals, which aren't counted, often outweigh it.", "The remaining notes are on the crystal's structure and ground state.", "The electrons with a U may settle in several states, and this is the lowest that a search found in this cell."]}, "run_times": {"this_property": ["r²SCAN+U single point with electric field gradients (36 atoms, 144 k-points, spin-polarised): 34 s on 16 vCPUs (AMD EPYC).", "r²SCAN+U single point (36 atoms, 144 k-points, spin-polarised): 47 s on 16 vCPUs (AMD EPYC).", "Together these used 22 vCPU-minutes."]}}